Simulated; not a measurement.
{"series": "Ba on Bi's site in different crystals", "what_changes": "the host, in order of its band gap", "about": "These values are gathered from the members' own records, and the series may have further members that aren't given here. A pair of members is compared in the methods that have both. The methods disagree on it if two put it in opposite orders, each by more than any stated margin, and it's otherwise too close to tell if one is within that margin. Signs are counted likewise. A percentage is null where the mean size is within the margin. Agreement between methods doesn't show that they're right.", "quantities": [{"quantity": "the donor level, at which it stops being positive, in eV below the conduction-band bottom", "methods_and_checks": ["Each member is one guest atom in a supercell at one k-point, corrected for the cell's size, and usually by a larger cell in r²SCAN, which in narrow gaps has four. With VASP its structures were searched for in PBEsol and relaxed in r²SCAN, with rVV10 where that is named. The hybrids HSE06 and DD-RSH-CAM, in our DFT code, start mainly from those and from each other's, and r²SCAN's levels are set against HSE06's band edges, so the three aren't independent. Spin–orbit coupling is left out. Where an element has several sites, members may be on different ones. A value that isn't settled is left out, and the members' own records have further doubts. On 104 measured levels r²SCAN was 14% of the gap off on average, which passed our mark. It missed on 3d metals on a site and in Ge. On 105 measured levels HSE06 was 13% of the gap off on average, which passed our mark. It missed on 3d metals on a site, on interstitials and in Ge. On 98 measured levels DD-RSH-CAM was 16% of the gap off on average, which passed our mark. It missed on 3d metals on a site, on interstitials, in Ge, on single acceptors, on interstitial hydrogen and on 3d metals. The tests of the method as it's run here weren't blind: the calculation, and our rules for which values count, were refined after results on those cases had been seen, though nothing was fitted to them. In earlier blind tests against measurement, all three passed our mark on hydrogen and missed it on single donors, and r²SCAN passed it on 3d metals and missed it on single acceptors. A level in the gap is never negative, so the tally of signs says nothing here."], "members": [{"member": "BiSbTe3 (P2/m)", "note": "None was found in each method."}, {"member": "Bi2Se3 (R-3m)", "note": "It is (+1/−1) in HSE06. None was found in r²SCAN+rVV10 and DD-RSH-CAM.", "HSE06": 0.76}, {"member": "Bi2Te3 (R-3m)", "note": "It is (+1/−1) in HSE06. None was found in r²SCAN+rVV10 and DD-RSH-CAM.", "HSE06": 0.83}, {"member": "SrBi2Ta2O9 (Cmc2_1)", "note": "It is (+2/−1) in HSE06 and DD-RSH-CAM. It isn't settled in r²SCAN.", "HSE06": 2.69, "DD-RSH-CAM": 2.84}]}, {"quantity": "the acceptor level, at which it turns negative, in eV above the valence-band top", "methods_and_checks": ["Each member is one guest atom in a supercell at one k-point, corrected for the cell's size, and usually by a larger cell in r²SCAN, which in narrow gaps has four. With VASP its structures were searched for in PBEsol and relaxed in r²SCAN, with rVV10 where that is named. The hybrids HSE06 and DD-RSH-CAM, in our DFT code, start mainly from those and from each other's, and r²SCAN's levels are set against HSE06's band edges, so the three aren't independent. Spin–orbit coupling is left out. Where an element has several sites, members may be on different ones. A value that isn't settled is left out, and the members' own records have further doubts. On 104 measured levels r²SCAN was 14% of the gap off on average, which passed our mark. It missed on 3d metals on a site and in Ge. On 105 measured levels HSE06 was 13% of the gap off on average, which passed our mark. It missed on 3d metals on a site, on interstitials and in Ge. On 98 measured levels DD-RSH-CAM was 16% of the gap off on average, which passed our mark. It missed on 3d metals on a site, on interstitials, in Ge, on single acceptors, on interstitial hydrogen and on 3d metals. The tests of the method as it's run here weren't blind: the calculation, and our rules for which values count, were refined after results on those cases had been seen, though nothing was fitted to them. In earlier blind tests against measurement, all three passed our mark on hydrogen and missed it on single donors, and r²SCAN passed it on 3d metals and missed it on single acceptors. A level in the gap is never negative, so the tally of signs says nothing here."], "members": [{"member": "BiSbTe3 (P2/m)", "note": "A hydrogen-like model gives it in each method.", "r²SCAN+rVV10": 0.0, "HSE06": 0.0, "DD-RSH-CAM": 0.0}, {"member": "Bi2Se3 (R-3m)", "note": "It is (+1/−1) in HSE06. A hydrogen-like model gives it in r²SCAN+rVV10 and DD-RSH-CAM.", "r²SCAN+rVV10": 0.0, "HSE06": 0.08, "DD-RSH-CAM": 0.0}, {"member": "Bi2Te3 (R-3m)", "note": "It is (+1/−1) in HSE06. A hydrogen-like model gives it in r²SCAN+rVV10 and DD-RSH-CAM.", "r²SCAN+rVV10": 0.0, "HSE06": 0.03, "DD-RSH-CAM": 0.0}, {"member": "SrBi2Ta2O9 (Cmc2_1)", "note": "It is (+2/−1) in HSE06 and DD-RSH-CAM. It isn't settled in r²SCAN.", "HSE06": 1.07, "DD-RSH-CAM": 1.59}], "agreement": {"margin": 0.05, "all methods": {"on_each_member's_sign": {"agree": 1, "disagree": 0, "too_close_to_tell": 3}, "on_each_pair's_order": {"agree": 3, "disagree": 0, "too_close_to_tell": 3}}, "DD-RSH-CAM against HSE06": {"on_each_member's_sign": {"agree": 1, "disagree": 0, "too_close_to_tell": 3}, "on_each_pair's_order": {"agree": 3, "disagree": 0, "too_close_to_tell": 3}, "mean_difference": 0.103, "mean_absolute_difference_as_percent_of_the_mean_size": 53.4, "mean_absolute_difference_in_changes_between_members_as_percent_of_their_mean_size": 56.1}, "r²SCAN+rVV10 against HSE06": {"on_each_member's_sign": {"agree": 0, "disagree": 0, "too_close_to_tell": 3}, "on_each_pair's_order": {"agree": 0, "disagree": 0, "too_close_to_tell": 3}, "mean_difference": -0.0367, "mean_absolute_difference_as_percent_of_the_mean_size": null, "mean_absolute_difference_in_changes_between_members_as_percent_of_their_mean_size": 100.0}}}, {"quantity": "formation energy from the elements at 0 K, with the Fermi level in mid-gap, in eV", "methods_and_checks": ["The guest comes from its element at 0 K, and any atom that it replaces returns to its own, so no compound limits their chemical potentials. The Fermi level is in the middle of HSE06's gap, and each method has its own lowest charge there. The elements have r²SCAN's structures and magnetic orders in each method, but for weak moments and moves worth under 0.05 eV, and any change that r²SCAN found in a larger supercell is added in each. Unless it's noted otherwise, the r²SCAN and rev-vdW-DF2 values are VASP's, shifted by our DFT code's difference from it on single points in r²SCAN. The HSE06 value comes from the same code and supercells as its levels, with no dispersion forces. The rev-vdW-DF2 value comes from single points in VASP on r²SCAN's structures and spins, at each charge within 0.5 eV of the lowest in r²SCAN. HSE06's and rev-vdW-DF2's formation energies haven't been checked against measurements."], "members": [{"member": "BiSbTe3 (P2/m)", "r²SCAN+rVV10": -2.81, "HSE06": -2.75, "rev-vdW-DF2": -2.44}, {"member": "Bi2Se3 (R-3m)", "r²SCAN+rVV10": -3.03, "HSE06": -2.9, "rev-vdW-DF2": -2.58}, {"member": "Bi2Te3 (R-3m)", "r²SCAN+rVV10": -2.75, "HSE06": -2.69, "rev-vdW-DF2": -2.35}, {"member": "SrBi2Ta2O9 (Cmc2_1)", "HSE06": -3.52}], "agreement": {"margin": 0.1, "all methods": {"on_each_member's_sign": {"agree": 3, "disagree": 0}, "on_each_pair's_order": {"agree": 2, "disagree": 0, "too_close_to_tell": 1}}, "r²SCAN+rVV10 against HSE06": {"on_each_member's_sign": {"agree": 3, "disagree": 0}, "on_each_pair's_order": {"agree": 2, "disagree": 0, "too_close_to_tell": 1}, "mean_difference": -0.0833, "mean_absolute_difference_as_percent_of_the_mean_size": 3.0, "mean_absolute_difference_in_changes_between_members_as_percent_of_their_mean_size": 33.3}, "rev-vdW-DF2 against HSE06": {"on_each_member's_sign": {"agree": 3, "disagree": 0}, "on_each_pair's_order": {"agree": 2, "disagree": 0, "too_close_to_tell": 1}, "mean_difference": 0.323, "mean_absolute_difference_as_percent_of_the_mean_size": 11.6, "mean_absolute_difference_in_changes_between_members_as_percent_of_their_mean_size": 14.3}}}]}